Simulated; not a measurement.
{"formula": "CsCrF6", "space_group": "R-3m", "property": "effective masses", "method": {"name": "r²SCAN+U without spin–orbit coupling or phonons, as the bare bands' conductivity masses, averaged over each edge's carriers at 300 K", "program": "The DFT code and BoltzTraP2 26.3.1"}, "notes": ["A carrier's mass is the harmonic mean over directions.", "The distance to the next band is the least at one k-point, among the states within 0.1 eV of the edge.", "A density-of-states mass is that of one band with both spins which would hold as many carriers.", "The moments are held in their order, which a real crystal may have lost at 300 K. Another order, even of nearly the same energy, can halve or double a heavy mass.", "Values are capped at 50 mₑ. A heavier mass is only rough, and the interpolation's noise can make it far too light.", "These masses can depend strongly on the U, and with the same U two codes differed by a quarter in one of our tests. Real carriers in such a crystal may hop as small polarons, which are left out.", "Coordinates of k are in the reciprocal axes of the conventional cell.", "The remaining notes are on the crystal's structure and ground state.", "In our tests on five chlorides and bromides, the gap in r²SCAN with a U was up to 1.5 eV too narrow. We have tested no fluoride, whose gap may be several eV too narrow.", "r²SCAN+U can choose the wrong magnetic order, or give one to a crystal that really has none."], "caution": "Some of these results are doubtful; see the notes after them.", "structure": {"cell": {"a": 7.866, "c": 7.85}, "sites": [["Cs", "3a", 0, 0, 0], ["Cr", "3b", 0, 0, 0.5], ["F", "18h", 0.1063, 0.8937, 0.6296]], "relaxed_in": "r²SCAN+U (U = 1 eV on Cr)", "starting_structure": "a calculated one, made by putting other elements into a structure from the Materials Project or the Crystallography Open Database and relaxing it with the learned potential PET-OMat"}, "values": {"electron_mass_mₑ": 18, "electron_masses_by_direction_mₑ": {"in the ab plane": 16, "along c": 20}, "electron_density_of_states_mass_mₑ": 15, "effective_density_of_conduction_states_at_300_K_per_cm3": 1.5e+21, "conduction_bottom_at": "Γ", "distance_to_the_next_conduction_band_of_its_spin_eV": 0.0, "distance_to_the_conduction_bottom_of_the_other_spin_eV": 0.87, "hole_mass_mₑ": 16, "hole_masses_by_direction_mₑ": {"in the ab plane": "over 50", "along c": 7.0}, "hole_density_of_states_mass_mₑ": 14, "effective_density_of_valence_states_at_300_K_per_cm3": 1.4e+21, "valence_top_at": "zone-boundary point k = (0.5, 0, 0.5)", "distance_to_the_next_valence_band_of_its_spin_eV": 1.23, "distance_to_the_valence_top_of_the_other_spin_eV": 1.36}, "ground_state": {"method": "r²SCAN+U", "program": "dft", "energy_above_hull_meV_per_atom": 0, "magnetic_order": "ferromagnetic", "kind_of_order_is_decided_in_this_method": false}, "notes_on_the_results": {"notes": ["Two bands of one spin meet at the conduction bottom, to within 5 meV.", "Holes, whose edge lies at the zone-boundary point k = (0.5, 0, 0.5): 52 mₑ in the ab plane and 6.99 along c, with a harmonic mean of 16.5. Their density-of-states mass, that of one band with both spins which would hold as many carriers as all their valleys do, is 14.4 mₑ. At the edge's own wavevector, the next band of its spin lies 1.39 eV lower. Among the states within 0.1 eV of the edge, that vertical distance falls to about 1.23 eV. The other spin's edge lies about 1.36 eV lower.", "The gap of these bands, 0.88 eV, is well under HSE06's, 2.86, but HSE06 can overstate the gaps of such compounds, so either may be the nearer.", "The remaining notes are on the crystal's structure and ground state.", "The magnetic order is undecided, since the lowest states are too close to rank with confidence."], "on_the_method": {"known_error": "We have no test on magnets or on bands as narrow as its electrons' and holes', whose masses depend strongly on the functional and the U, and whose real carriers often hop as small polarons."}}, "run_times": {"this_property": ["r²SCAN+U single point with band energies, 4 runs (8 atoms, 432 k-points, spin-polarised): from 8 s (bands at 60 k-points) to 22 s (bands at 320 k-points) on 16 vCPUs (Intel Xeon), summing to 55 s.", "BoltzTraP2, band interpolation and Boltzmann transport (8 atoms, 3 bands, 254 irreducible k-points): 4 s on 4 vCPUs (AMD EPYC).", "Together these used 15 vCPU-minutes."]}}